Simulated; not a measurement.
{"formula": "Y3NiAlS7", "space_group": "P6_3", "property": "surface energy and band edges", "of": {"face": "(0 0 0 1)", "terminations": ["S, with 3 Y at 1.30 Å beneath it as cut", "Al, with Ni at 0.57 Å and 3 S at 0.95 Å beneath it as cut"]}, "method": {"name": "r²SCAN on a slab", "program": "dft"}, "notes": ["The cut isn't flat, but goes round some atoms.", "The cut breaks 7.6 Y–S (2.78 to 2.99 Å), 3.8 Ni–S (2.51 Å) and 2.5 Al–S (2.23 Å) bonds per nm², for the two new faces together.", "The slab's two sides differ, so its energy and stress are their means, and any pair of numbers is in the order of the terminations.", "The slab is bare and stoichiometric. A learned potential (PET-OMat) chose its cut.", "The remaining notes are on the crystal's structure and ground state.", "r²SCAN can choose the wrong magnetic order, or give one to a crystal that really has none."], "caution": "Some of these results are doubtful; see the notes after them.", "structure": {"cell": {"a": 9.578, "c": 6.148}, "sites": [["Y", "6c", 0.1545, 0.3769, 0], ["Ni", "2a", 0, 0, 0.3337], ["Al", "2b", "1/3", "2/3", 0.4258], ["S", "2b", "1/3", "2/3", 0.7883], ["S", "6c", 0.0907, 0.5694, 0.2717], ["S", "6c", 0.1003, 0.2314, 0.5945]], "relaxed_in": "r²SCAN", "starting_structure": "a calculated one from the Materials Project", "slab": {"atoms": 72, "thickness_A": 18.4, "surface_cell": {"a": 9.58, "b": 9.58, "gamma": 120.0}}}, "values": {"mean_surface_energy_J_per_m2": null, "ionisation_energy_eV": null, "electron_affinity_eV": null}, "ground_state": {"method": "r²SCAN", "program": "dft", "energy_above_hull_meV_per_atom": 4, "magnetic_order": "antiferromagnetic"}, "notes_on_the_results": {"notes": ["Those differ slightly, which adds to the error of any difference between the runs, and can by itself fail a check.", "As cut, the slab has an electric field inside, from a polar cut or from charge that passes between its sides, and it wasn't relaxed. Another termination of this face needn't have one. Such a field tilts a slab's levels, and makes its energy depend on its thickness. So its figures are unreliable, and none is given as a value.", "The remaining notes are on the crystal's structure and ground state.", "Without a U, the gap in r²SCAN of a compound with moments on an open d shell can be several times too narrow."], "on_the_method": {"known_error": "None applies, since it gives no value."}}, "run_times": {"this_property": ["The learned potential PET-OMat, first guess at the structure, which DFT may not use (24 atoms): 12 s on 4 vCPUs (AMD EPYC).", "The learned potential PET-OMat, screening and relaxations of candidate slabs, 5 runs: from 55 s (at most 96 atoms, 1 face) to 6.2 min (at most 96 atoms, 12 faces) on 16 vCPUs, summing to 14 min.", "r²SCAN single point, 18 runs (spin-polarised): from 20 s (24 atoms, 54 k-points) to 22 min (72 atoms, 54 k-points, cell with vacuum) on 16 vCPUs, summing to 68 min.", "r²SCAN single point, 2 runs (120 atoms, 30 k-points, spin-polarised, cell with vacuum): 11 to 17 min each on 32 vCPUs (Intel Xeon).", "r²SCAN single point (24 atoms, 28 k-points, spin-polarised): 75 s on 4 vCPUs (Intel Xeon).", "r²SCAN relaxation in a fixed cell, 3 runs (spin-polarised, cell with vacuum): from 74 s (72 atoms, 16 k-points, 5 steps) to 3.9 min (48 atoms, 6 k-points, 7 steps) on 16 vCPUs, summing to 8.3 min.", "r²SCAN single point (72 atoms, 9 k-points, spin-polarised, cell with vacuum): 8.2 min on 32 vCPUs (Intel Xeon).", "r²SCAN relaxation in a fixed cell (48 atoms, 4 k-points, spin-polarised, cell with vacuum, 6 steps): 7.5 min on 16 vCPUs (Intel Xeon).", "r²SCAN single point with band energies, 2 runs (36 k-points, spin-polarised): 23 s (24 atoms, bands at 1 k-point) and 1.8 min (72 atoms, bands at 6 k-points, cell with vacuum) on 16 vCPUs.", "HSE06 single point with band energies (24 atoms, 36 k-points, bands at 3 k-points, spin-polarised): 2.7 min on 16 vCPUs (AMD EPYC).", "HSE06 single point (48 atoms, 9 k-points, spin-polarised, cell with vacuum): 34 min on 16 vCPUs (Intel Xeon).", "Together these used 56 vCPU-hours.", "These runs were for 7 cuts of its faces together."]}}